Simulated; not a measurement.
{"material": "amorphous In₄₁Sn₃₆Ga₂₃ oxide", "nominal_atomic_percent": {"Ga": 8.58, "In": 15.3, "O": 62.69, "Sn": 13.43}, "how_its_cells_were_made": "The learned potential PET-MAD-S 1.6 cooled 6 melts of about 100 atoms (starting temperature 3600 to 4000 K) at 80 to 250 K/ps, with its pressure corrected to DFT's, to 45% of their starting temperature, and then to 300 K in a few ps. VASP, in r²SCAN+rVV10 without spin, then relaxed each glass's atoms and volume at 0 K. Springs kept the hot anions from pairing. So fast a quench leaves more disorder than a real glass has, and the composition may really crystallise or unmix.", "cell": "Number 5 of 6. One cell's values scatter about the glass's.", "atoms_in_the_cell": {"Ga": 8, "In": 16, "O": 64, "Sn": 14}, "structure": {"method": "A learned potential's quench, last relaxed in r²SCAN+rVV10 by our DFT code.", "cubic_cell_side_angstrom": 10.973, "positions_angstrom": {"Ga": [[5.9, 1.65, 0.99], [7.29, 0.62, 7.07], [7.37, 8.95, 8.65], [4.82, 6.84, 4.95], [10.13, 7.87, 4.63], [10.09, 10.73, 7.23], [10.96, 1.53, 4.55], [7.94, 3.64, 7.64]], "In": [[5.04, 5.64, 7.68], [2.12, 10.02, 4.15], [0.62, 1.33, 1.18], [10.0, 6.52, 7.39], [2.04, 0.65, 7.22], [8.88, 1.08, 10.0], [4.56, 9.11, 7.9], [1.72, 3.88, 6.12], [6.76, 3.93, 10.3], [1.59, 9.46, 9.68], [5.75, 0.28, 3.73], [6.15, 4.62, 2.43], [4.88, 1.0, 9.32], [3.46, 3.81, 0.22], [3.12, 2.24, 3.23], [3.7, 9.77, 1.19]], "O": [[5.02, 8.07, 1.49], [6.65, 2.43, 6.92], [6.92, 1.72, 10.39], [10.46, 3.33, 2.09], [3.79, 10.92, 3.12], [9.26, 1.1, 3.87], [1.16, 0.85, 3.27], [6.08, 5.67, 5.73], [8.75, 7.55, 8.85], [7.7, 3.74, 3.94], [6.93, 9.91, 2.34], [6.73, 10.83, 5.45], [0.03, 3.33, 4.84], [3.27, 10.44, 8.86], [8.7, 9.01, 4.01], [2.58, 8.48, 2.48], [0.29, 7.72, 10.8], [0.01, 8.15, 6.26], [6.75, 4.84, 8.46], [0.48, 10.62, 8.42], [2.9, 7.13, 4.65], [3.04, 8.28, 10.69], [4.76, 0.34, 0.37], [0.31, 9.01, 3.66], [7.68, 3.76, 1.18], [1.62, 7.71, 8.45], [1.59, 4.25, 10.29], [2.62, 9.62, 6.14], [5.07, 2.24, 4.25], [1.4, 10.25, 0.74], [1.04, 5.77, 6.45], [3.02, 5.88, 0.8], [3.81, 4.29, 6.63], [8.96, 4.71, 6.58], [4.02, 7.31, 6.84], [0.8, 6.46, 2.32], [7.01, 1.36, 2.43], [2.64, 2.11, 5.35], [8.55, 9.77, 7.01], [2.19, 4.45, 3.5], [10.86, 5.52, 9.01], [8.48, 9.92, 9.94], [1.09, 2.67, 7.72], [4.68, 5.85, 3.3], [4.74, 3.03, 9.79], [0.28, 0.35, 5.9], [9.38, 0.95, 1.26], [9.93, 6.01, 4.15], [7.75, 7.38, 0.72], [4.09, 1.24, 7.37], [6.24, 10.67, 8.32], [7.36, 6.23, 3.17], [6.37, 8.31, 7.15], [3.71, 5.91, 9.32], [8.93, 1.17, 7.79], [5.7, 8.22, 9.53], [2.37, 2.35, 1.31], [4.87, 3.04, 1.74], [5.86, 8.31, 4.31], [8.56, 7.23, 5.81], [10.86, 1.79, 10.25], [9.79, 9.16, 1.43], [8.92, 3.37, 9.22], [5.65, 5.37, 0.41]], "Sn": [[1.98, 7.57, 6.43], [4.68, 2.61, 6.13], [6.77, 7.92, 2.38], [8.0, 5.46, 4.95], [0.7, 8.48, 1.73], [8.62, 2.62, 2.52], [9.19, 8.17, 10.69], [2.82, 6.34, 2.77], [7.38, 8.88, 5.57], [0.04, 3.49, 9.21], [0.2, 4.71, 3.31], [8.82, 10.51, 2.61], [1.7, 6.25, 9.87], [4.69, 7.01, 10.77]]}}, "density": {"method": "The volume that VASP's r²SCAN+rVV10 gave after the learned potential's quench.", "known_error": "It was 4% from the measured density (root mean square) in 45 oxide glasses and dense films.", "g_per_cm3": 6.39}, "thermal_conductivity": {"method": "Calculated by the harmonic theory of Allen and Feldman, in r²SCAN+rVV10 without spin, by our plane-wave PAW DFT code. That relaxed the cell's atoms again at its volume, to 0.003 eV/Å, and found its force constants by perturbation theory, at 500 eV and Γ. They were interpolated to 4×4×4 wavevectors, with the long-ranged forces of the Born charges. A mode's diffusivity sums its couplings to the others by the heat flux, and we gave that sum's delta function a Gaussian's standard deviation of 1 meV, which is four spacings of the lower half of the modes. The modes have Bose–Einstein statistics, and the structure is frozen at every temperature. Anharmonicity, the long free paths of sound waves, any electrons' heat and a film's interfaces are left out.", "known_error": "It usually reads low, and it failed its check on films. For about 55 bulk oxide glasses at room temperature, it gave a median 0.8 of the measured value, and 0.65 to 1.1 for eight in ten. About a quarter of those were measured as diffusivities, which we multiplied by our own heat capacities. For 19 oxide and nitride films the median was 0.8 too, but that range was 0.5 to 1.6, and it predicted the changes between one laboratory's films no better than assuming none. In–Zn and In–Ga–Zn oxides read 0.45 to 0.75, and no oxide of Hf or Zr could be checked. Other temperatures are nearly unchecked, and the cold values can be much lower still, as Si₃N₄'s was at 100 K.", "at_300_k_w_per_m_k": 0.792, "along_x_y_and_z_at_300_k_w_per_m_k": [0.837, 0.728, 0.812], "by_temperature_w_per_m_k": {"100 K": 0.438, "150 K": 0.581, "200 K": 0.678, "250 K": 0.745, "300 K": 0.792, "400 K": 0.85, "500 K": 0.881, "600 K": 0.9}}, "dielectric_response": {"method": "Perturbation theory in r²SCAN+rVV10 by our DFT code, on a shifted 2×2×2 mesh, with the ions' part from the harmonic modes at Γ. One soft mode can dominate that part in a cell.", "known_error": "These weren't themselves checked against measurements. In 356 oxide cells both constants were a median 2% above those of a method in VASP, whose static constant erred by about 25% against measured oxides. That one was 1.6 to 1.8 times too high for five of nine films with much La or Zr, and only 0.4 to 0.6 of the four highest measured constants, those of Nb₂O₅, SrTa₂O₆, LaLuO₃ and a bismuth borate.", "electronic_dielectric_constant": 4.19, "static_dielectric_constant": 13.6, "mean_born_charges_e": {"Ga": 3.02, "In": 3.34, "O": -2.09, "Sn": 4.0}}, "notes_on_the_results": {"remarks": ["1 of the 6 melts showed Bragg peaks at first, and ended amorphous only when cooled again, faster."]}, "run_times": ["r²SCAN+rVV10 relaxation, perturbation theory with a field and Allen–Feldman sums in our DFT code (102 atoms): 701 s on 16 vCPUs (AMD EPYC)."]}